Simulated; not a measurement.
{"formula": "MgMnN2", "space_group": "R-3m", "property": "orbital make-up of the electronic states", "method": {"name": "r²SCAN, with Löwdin's projections of the states", "program": "our DFT code", "known_error": "In our tests on 61 crystals, our DFT code and VASP agreed within 0.05 eV on a centre and 1 point on a share nine times in ten, but another choice of orbitals often changes a share by 10 to 60% of itself, and typically moves a centre by 0.1 eV, or by 0.3 for an early metal's d and 0.7 for a metal's p."}, "notes": ["Our DFT code projects the states on free atoms' orbitals, made orthogonal by Löwdin's method, and our own script averages over energy, so counts and shares are approximate.", "A shell's centre is the mean energy of the middle 80% of its filled states, over all its element's atoms, and its marks are the means around their 10% and 90% points. Its count includes its share of the bonds, so a formally empty shell has one too.", "What a shell has below the lowest energy that is counted, as in the 2s bands of N, O and F, is left out, so its count can be short.", "Energies are from the valence-band top, and states are counted down to −12 eV. A shell may have gaps between its marks, so its centre is a mean and needn't be a level. Weight in a distant band can pull a mark far out, and the centre too.", "The shares of the highest filled and the lowest empty state are means over any states that are degenerate with them. Those within 0.3 eV can differ, since a flatter band nearby can outweigh that state.", "The rest of the states lies in shells that aren't named, such as most elements' outer s, or in no orbital, as between the atoms. Most metals' empty p shells aren't projected on, so their neighbours' counts and shares take in part of that weight.", "The remaining notes are on the crystal's structure and ground state.", "r²SCAN can choose the wrong magnetic order, or give one to a crystal that really has none."], "caution": "The crystal's structure or ground state is in some doubt; see the notes after the results.", "structure": {"cell": {"a": 2.92, "c": 14.7}, "sites": [["Mg", "3a", 0, 0, 0], ["Mn", "3b", 0, 0, 0.5], ["N", "6c", 0, 0, 0.2413]], "relaxed_in": "r²SCAN", "starting_structure": "a calculated one from the Materials Project"}, "values": {"filled_shells": {"Mn 3d": {"electrons_per_atom": 5.0, "centre_eV": -3.51, "lower_mark_eV": -5.9, "upper_mark_eV": -1.4}, "N 2p": {"electrons_per_atom": 4.5, "centre_eV": -3.42, "lower_mark_eV": -5.9, "upper_mark_eV": -1.0}}, "shares_within_0.3_eV_of_the_valence_band_top_percent": {"N 2p": 90, "Mn 3d": 8, "the rest": 2}, "shares_within_0.3_eV_of_the_conduction_band_bottom_percent": {"Mn 3d": 79, "N 2p": 15, "the rest": 6}, "shares_of_the_highest_filled_state_percent": {"N 2p": 98, "the rest": 1}, "shares_of_the_lowest_empty_state_percent": {"Mn 3d": 82, "N 2p": 12, "the rest": 7}}, "ground_state": {"method": "r²SCAN", "program": "our DFT code", "energy_above_hull_meV_per_atom": 0, "magnetic_order": "antiferromagnetic"}, "notes_on_the_results": {"notes": ["The remaining notes are on the crystal's structure and ground state.", "A non-collinear magnetic order, of which none was calculated, is likely to be lower.", "In its magnetic order, a distortion strains the crystal by up to 0.2% and shifts atoms by up to 0.02 Å, which is averaged out in the structure that is given.", "Without a U, the gap in r²SCAN of a compound with moments on an open d shell can be several times too narrow."]}, "run_times": {"this_property": ["Our DFT code, r²SCAN single point with density of states (16 atoms, 150 k-points, 1,440-point k-mesh for the density of states, spin-polarised): 74 s on 16 vCPUs (AMD EPYC)."]}}